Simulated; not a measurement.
{"formula": "C12H14N4O4Zn", "space_group": "C2/c", "property": "relaxed structure and formation energy", "method": {"name": "r²SCAN+rVV10", "program": "dft", "known_error": "On molecular and organic crystals with hydrogen in our tests, none with a Hubbard U, it put 14 formation energies 0.1 eV per atom below their measured enthalpies, and made volumes 5% too small, on average. Its competing phases and elements may have used any of our builds. Put on one zero, their energies agreed within 0.13 meV per atom in nine of ten, but about one magnetic run in fifty ended in another state."}, "notes": ["The hull is built from a list of measured and predicted phases of these elements, in the same method. Most of those were relaxed by a learned potential and then loosely by DFT, which in a few left the potential's cell as it was.", "The formation energy leaves out zero-point energy, which matters with so much hydrogen.", "An organic compound can lie far above the hull and still keep, since its bonds change only over high barriers.", "The groups are judged by their atoms' distances, and leave out bonds to metals.", "A label such as C1 counts that element's sites, in the structure's order.", "The formation energy is relative to hcp Zn, graphite, O₂ molecules, N₂ molecules and H₂ molecules.", "Our list of phases has no other structure of this formula, so none was compared.", "The gap in r²SCAN+rVV10 is typically 20 to 30% too narrow, by our tests."], "values": {"formation_energy_eV_per_atom": -0.333, "energy_above_hull_meV_per_atom": 168, "cohesive_energy_eV_per_atom": 4.83, "band_gap_eV": 3.6, "gap_is_direct": false, "least_direct_gap_eV": 3.61, "density_g_per_cm3": 1.67, "volume_Å3_per_atom": 9.74, "magnetic_order": "none", "covalent_groups_of_non_metals_per_formula_unit": {"C2O4": 1, "C10H14N4": 1}, "dimensions_of_bonding": 2, "is_polar": false, "nearest_neighbours_Å": {"C–H": 1.08, "C–O": 1.25, "C–N": 1.32, "Zn–N": 2.09}, "neighbours": {"Zn": "2 N at 2.09 Å and 4 O (2 at 2.10 and 2 at 2.12 Å) [ZnN₂O₄ octahedron, angles 79 to 95°]", "C1": "2 O at 1.25 and 1.26 Å (126° apart) and 1 C at 1.56 Å", "C2": "2 H at 1.09 and 1.10 Å (106° apart) and 2 C at 1.52 Å (C–C–C 113°)", "C3": "1 H at 1.08 Å and 2 N at 1.32 and 1.35 Å (N–C–N 111°)", "C4": "2 H at 1.09 Å (108° apart), 1 N at 1.46 Å and 1 C at 1.52 Å (N–C–C 111°)", "C5 and C6": "1 H at 1.08 Å, 1 C at 1.37 Å and 1 N at 1.37 Å (C–C–N 106 to 109°)", "O1 and O2": "1 C at 1.25 to 1.26 Å and 1 Zn at 2.10 to 2.12 Å (C–O–Zn 113°)", "N1": "2 C at 1.32 and 1.37 Å (106° apart) and 1 Zn at 2.09 Å", "N2": "3 C (1 at 1.35, 1 at 1.37 and 1 at 1.46 Å)", "H1, H2, H3, H4, H5, H6 and H7": "1 C at 1.08 to 1.10 Å"}, "lowest_mixture_of_other_formulas": [{"formula": "NH4CH2O2N", "space_group": "Ibam", "share_of_atoms": 0.314, "formation_energy_eV_per_atom": -0.731, "structure_is_from": "the Materials Project"}, {"formula": "C", "share_of_atoms": 0.314}, {"formula": "NH3·H2O", "space_group": "Pbca", "share_of_atoms": 0.2, "formation_energy_eV_per_atom": -0.675}, {"formula": "NH3", "space_group": "P2_13", "share_of_atoms": 0.114, "formation_energy_eV_per_atom": -0.365, "structure_is_from": "the Materials Project"}, {"formula": "ZnO", "space_group": "P6_3mc", "share_of_atoms": 0.057, "formation_energy_eV_per_atom": -1.665, "structure_is_from": "the Materials Project"}], "energy_above_that_mixture_meV_per_atom": 168}, "structure": {"cell": {"a": 10.841, "b": 13.376, "c": 9.413, "beta": 92.85}, "sites": [["Zn", "4e", 0, 0.1047, 0.25], ["C", "8f", 0.0593, 0.0288, 0.5268], ["C", "8f", 0.0628, 0.4879, 0.4715], ["C", "8f", 0.0851, 0.2606, 0.0464], ["C", "8f", 0.131, 0.42, 0.9217], ["C", "8f", 0.1968, 0.2766, 0.241], ["C", "8f", 0.2199, 0.3585, 0.1591], ["O", "8f", 0.0995, 0.0107, 0.651], ["O", "8f", 0.106, 0.0887, 0.4416], ["N", "8f", 0.1126, 0.2158, 0.1691], ["N", "8f", 0.1484, 0.3467, 0.0355], ["H", "8f", 0.0196, 0.2339, 0.9651], ["H", "8f", 0.0531, 0.4365, 0.3811], ["H", "8f", 0.0783, 0.3824, 0.8353], ["H", "8f", 0.1215, 0.4494, 0.5526], ["H", "8f", 0.2208, 0.4403, 0.8833], ["H", "8f", 0.2207, 0.0779, 0.8209], ["H", "8f", 0.2341, 0.2581, 0.3461]], "relaxed_in": "r²SCAN+rVV10", "before_relaxation": {"source": "a measured one from the Crystallography Open Database", "space_group": "C2/c", "cell": {"a": 11.088, "b": 13.519, "c": 9.415, "beta": 93.25}, "sites": [["Zn", "4e", 0, 0.1046, 0.25], ["C", "8f", 0.0582, 0.0283, 0.5274], ["C", "8f", 0.0629, 0.4884, 0.4768], ["C", "8f", 0.0847, 0.263, 0.0521], ["C", "8f", 0.1314, 0.4211, 0.9292], ["C", "8f", 0.1959, 0.275, 0.2444], ["C", "8f", 0.2182, 0.3559, 0.166], ["O", "8f", 0.0982, 0.009, 0.6507], ["O", "8f", 0.1019, 0.089, 0.4441], ["N", "8f", 0.1116, 0.2164, 0.1725], ["N", "8f", 0.1474, 0.3477, 0.0429], ["H", "8f", 0.0279, 0.2397, 0.9805], ["H", "8f", 0.0564, 0.4403, 0.3975], ["H", "8f", 0.0866, 0.3907, 0.8464], ["H", "8f", 0.1099, 0.4568, 0.557], ["H", "8f", 0.2116, 0.4418, 0.8988], ["H", "8f", 0.2276, 0.0918, 0.8087], ["H", "8f", 0.2329, 0.2607, 0.3356]]}}, "measured": ["Measured at 150 K: a = 11.088 Å, b = 13.519 Å, c = 9.415 Å and β = 93.25° (Fan et al., Inorganica Chimica Acta, 2020; COD 1564432). The relaxed volume is 3.2% smaller. In the measured cell, the relaxed fractional coordinates put every atom but H within 0.08 Å of its measured place, and every H within 0.24 Å. A measured place of H is often rough, above all where it was found with X-rays, which hardly see H and put it too near the atom that it is bonded to."], "notes_on_the_results": {"notes": ["DFT reaches this structure both by itself and after a learned potential has taken the relaxation's first steps. No distortion of lower symmetry was looked for, except any that an order of spins or orbitals brings, so the crystal may be unstable against one.", "The strongest bonds, judged by their lengths, form layers, and the shortest contact between those is O–H at 2.20 Å. Between atoms other than H it is C–O at 3.12 Å.", "No moments survive from a start with parallel spins.", "The band gap is indirect, from Γ to the zone-boundary point k = (0, 1, 0). The least direct gap lies at the zone-boundary point k = (0, 1, 0). Here k is in the reciprocal axes of the conventional cell."]}, "run_times": {"relaxation_and_ground_state": ["The learned potential PET-MAD, first guess at the structure, which DFT may not use (70 atoms): 42 s on 4 vCPUs (Intel Xeon).", "r²SCAN+rVV10 single point, 2 runs (70 atoms, 18 k-points, spin-polarised): 15 s each on 16 vCPUs (AMD EPYC).", "r²SCAN+rVV10 relaxation, 4 runs (70 atoms): from 20 s (60 k-points, 2 steps) to 51 s (18 k-points, 14 steps) on 16 vCPUs (AMD EPYC), summing to 2.1 min.", "r²SCAN+rVV10 single point with band energies, 3 runs (70 atoms, 18 k-points): from 13 s (bands at 11 k-points) to 26 s (bands at 57 k-points) on 16 vCPUs (AMD EPYC), summing to 59 s.", "Together these used 60 vCPU-minutes."]}}